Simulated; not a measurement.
{"formula": "HgIn4As4Se", "space_group": "R3m", "property": "point defect", "of": {"defect": "La on Hg's site"}, "method": {"name": "HSE06 supercell at one k-point, with the atoms held where r²SCAN+rVV10 left them after a search in PBEsol, and corrected for its size", "program": "VASP 6.6.1, with our DFT code for the band gap and the permittivities, and pydefect 0.10.1 for the correction", "known_error": "Twenty donors' levels were 0.13 eV from measured ones on average, but the eight deeper than 0.1 eV were 0.3 off and the worst 1.2; those tests had no host whose gap r²SCAN closes."}, "notes": ["Charges from +1 to −1 were calculated, in a supercell of 70 atoms whose images lie 11.4 Å apart. There, at one mean-value k-point, away from Γ, VASP relaxed eleven defect structures with PBEsol, and then, with r²SCAN+rVV10, the best at each charge that the defect held. A relaxation stops, often at its first step in the second functional, once it is predicted to gain under 4 meV more in the first or 8 meV in the second, and that gain is counted. One that runs out of steps may have up to 50 meV left. The size correction (after Kumagai and Oba) uses a static permittivity of 14.5 to 15.3 by axis, from our DFT code's perturbation theory with r²SCAN. That functional gives this crystal next to no gap, so the permittivity is a rough one, from a coarse k-mesh that avoids the points of high symmetry.", "VASP then ran HSE06 on two of the defect's structures and on the perfect cell, with the atoms held. Those are the states that were stable in r²SCAN or might become so, with any other spin that lay lowest in PBEsol but that neither of the two could hold, and the hybrid hasn't tested any other charge. The valence-band top is the perfect cell's highest level, moved by r²SCAN's step from its k-point to the true top, and the gap of 0.3 eV is HSE06's by our DFT code. Spin–orbit coupling is left out, and may narrow that gap by up to a few tenths of an eV.", "A shallow level's depth isn't the hybrid's own, since the model takes its mass and permittivity from the study in r²SCAN."], "caution": "Some of these results are doubtful; see the notes after them.", "structure": {"cell": {"a": 4.304, "c": 52.931}, "sites": [["Hg", "3a", 0, 0, 0], ["In", "3a", 0, 0, 0.1972], ["In", "3a", 0, 0, 0.3978], ["In", "3a", 0, 0, 0.5965], ["In", "3a", 0, 0, 0.7975], ["As", "3a", 0, 0, 0.0483], ["As", "3a", 0, 0, 0.2471], ["As", "3a", 0, 0, 0.4477], ["As", "3a", 0, 0, 0.8474], ["Se", "3a", 0, 0, 0.6458]], "relaxed_in": "r²SCAN+rVV10", "starting_structure": "a calculated one, made by putting other elements into a structure from the Materials Project or the Crystallography Open Database and relaxing it with the learned potential PET-OMat"}, "values": {"host_band_gap_eV": 0.3, "stable_charges": [1, 0], "transition_levels": [{"charges": "+1/0", "above_valence_band_eV": 0.3, "below_conduction_band_eV": 0.0, "kind": "shallow donor"}]}, "ground_state": {"method": "r²SCAN+rVV10", "program": "our DFT code", "energy_above_hull_meV_per_atom": 10, "magnetic_order": "none"}, "notes_on_the_results": {"notes": ["As the Fermi level rises through the gap, the defect's charge goes from +1 to 0. (+1/0) is shallow: no deeper state of its electron was found, and a hydrogen-like model with a calculated band mass of 0.049 free-electron masses binds it by under 0.01 eV. No negative state was found to be stable in the gap.", "Counting from the valence-band top, the study from r²SCAN+rVV10's energies, in the same gap, has (+1/0) shallow, under 0.01 eV from the conduction-band bottom by a hydrogen-like model.", "At a charge of +1, it has 3 Se at 2.87 Å and 1 As at 2.90 Å, where Hg had 1 As at 2.56 Å and 3 Se at 2.72 Å, and lies 0.4 Å off the site.", "In HSE06 some of the charge is in a band at a charge of 0, so that state is left out.", "Where La has a partly filled d or f shell, its levels are less sure, since its structures and spins come from semilocal functionals, and a hybrid too can misplace such a shell. At a charge of −1 the extra electrons spread widely from each of the search's usual starting structures that settled in PBEsol, whose conduction band lies too low. So four distorted starting structures were relaxed again at a k-point where that band lies 0.34 eV higher. The lowest structure that kept those electrons localised was relaxed in r²SCAN+rVV10 at the usual k-point, and kept them there too.", "These further numbers aren't settled. A state at a charge of 0 isn't counted, since some of the charge is in a band. If it is counted, then by HSE06's own states, at +1 and 0, (+1/0) lies 1.62 eV inside the conduction band. The energy of so spread an electron depends on the cell. At its one k-point, the perfect crystal's lowest empty level lies 1.52 eV above the conduction-band bottom, and the electron gains up to 0.07 eV by exchange with itself.", "With so narrow a gap in r²SCAN the bands are far from parabolic, so the band mass is rough, and so is a shallow level's depth. Only the nearest neighbours are listed, so longer bonds may be left out.", "In r²SCAN+rVV10 the crystal's bands meet or nearly do, so its step to the valence-band top is rough.", "The remaining notes are on the crystal's structure and ground state.", "The ground state's bands, in r²SCAN+rVV10, touch or overlap only slightly, and that functional can close a real gap."]}, "run_times": {"this_property": ["Our DFT code, r²SCAN single point, 2 runs (10 atoms): 14 s (49 k-points) and 35 s (361 k-points) on 4 vCPUs (AMD EPYC).", "Our DFT code, r²SCAN single point with band energies, 2 runs (10 atoms, 196 k-points): 16 s (bands at 88 k-points) and 42 s (bands at 280 k-points) on 16 vCPUs (AMD EPYC).", "Our DFT code, r²SCAN single point with band energies (10 atoms, 196 k-points, bands at 3 k-points): 23 s on 4 vCPUs (AMD EPYC).", "Our DFT code, HSE06 single point (10 atoms, 64 k-points): 71 s on 16 vCPUs (AMD EPYC).", "Our DFT code, HSE06 single point with band energies, 2 runs (10 atoms, 64 k-points, bands at 3 k-points): 86 s to 1.9 min each on 16 vCPUs (AMD EPYC).", "Our DFT code, r²SCAN single point with band energies (10 atoms, 100 k-points, bands at 4 k-points): 10 s on 4 vCPUs (AMD EPYC).", "Our DFT code, r²SCAN DFPT permittivity and Born charges with their ground state (10 atoms, 25 k-points): 10 min on 4 vCPUs (Intel Xeon Platinum 8488C).", "Our DFT code, r²SCAN DFPT Γ-point phonons with their ground state (10 atoms, 25 k-points): 34 min on 4 vCPUs (AMD EPYC).", "pydefect, finite-size charge corrections, 12 runs: 2 to 3 s each on 4 vCPUs, summing to 30 s.", "Its runs, timed or not, include those on the perfect crystal, and the semilocal search for the defect's structures."]}}